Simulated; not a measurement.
{"formula": "BaCuScS3", "space_group": "Cmcm", "property": "point defect", "of": {"defect": "Cu on Sc's site"}, "method": {"name": "r²SCAN supercell at one k-point, searched from several starting structures in PBEsol, corrected for its size, and set against HSE06's band edges", "program": "VASP 6.6.1, with our DFT code for the band edges and the permittivity, and pydefect 0.10.1 for the correction", "known_error": "This sort of defect wasn't checked systematically, but donors' levels deeper than 0.1 eV were 0.4 eV from measured ones on average, and anion vacancies' 0.6 eV, and localised holes were up to 0.8 eV too deep; formation energies were 0.5 eV off for Schottky and Frenkel pairs, nearly all in halides, and a like calculation of neutral oxygen vacancies was 0.8 eV off."}, "notes": ["Charges from 0 to −4 were calculated, in a supercell of 60 atoms whose images lie 9.8 Å apart. There, at one mean-value k-point, away from Γ, VASP relaxed 19 defect structures with PBEsol, and then, with r²SCAN, the best at each charge that the defect held. A relaxation stops, often at its first step in the second functional, once it is predicted to gain under 4 meV more in the first or 8 meV in the second, and that gain is counted. One that runs out of steps may have up to 50 meV left. The size correction (after Kumagai and Oba) uses a static permittivity of 13.6 to 19.8 by axis.", "Each charge's spin was chosen at a k-point that splits degenerate levels, and in PBEsol unless another came close there, so a higher one may be the true one. Only the nearest neighbours are listed, so longer bonds may be left out.", "The remaining notes are on the crystal's structure and ground state.", "r²SCAN puts Cu's and Ag's filled d levels too high, so such a compound's gap is typically 0.6 to 1.1 eV too narrow, and can close."], "caution": "Some of these results are doubtful; see the notes after them.", "structure": {"cell": {"a": 3.894, "b": 13.446, "c": 9.804}, "sites": [["Ba", "4c", 0, 0.256, 0.25], ["Cu", "4c", 0, 0.5329, 0.25], ["Sc", "4a", 0, 0, 0], ["S", "4c", 0, 0.9375, 0.25], ["S", "8f", 0, 0.3732, 0.5544]], "relaxed_in": "r²SCAN", "starting_structure": "a calculated one from the Materials Project"}, "values": {"host_band_gap_eV": 1.77, "stable_charges": null, "transition_levels": [{"charges": "0/-1", "above_valence_band_eV": null, "below_conduction_band_eV": null}, {"charges": "-1/-2", "above_valence_band_eV": 0.75, "below_conduction_band_eV": 1.02, "kind": "hole localised at the defect"}], "formation_energy_with_fermi_level_at_valence_band_top_eV": {"0": null, "-1": 1.74, "-2": 2.5}, "formation_energy_with_fermi_level_in_mid_gap_eV": 0.73, "growth_for_these_energies": {"favours_the_defect": "most", "chemical_potentials_from_elements_at_0_K_eV": {"Cu": -0.36, "Sc": -5.69}, "in_equilibrium_with": ["solid CuS from the Materials Project", "solid BaCuS₂ from the Materials Project"]}, "opposite_growth": {"chemical_potentials_from_elements_at_0_K_eV": {"Cu": 0.0, "Sc": -3.33}, "in_equilibrium_with": ["elemental Cu", "solid Ba₃Sc₂S₆ from our own calculations", "solid BaSc₂S₄ (structure by analogy)"], "adds_to_formation_energy_eV": 2.01}, "unpaired_electrons": {"0": 2, "-1": 1, "-2": 0}, "capture_of_a_carrier": {"charge_before": -1, "captures": "electron", "zero_phonon_line_eV": 1.02, "relaxation_energy_eV": 0.47, "mean_phonon_energy_meV": 17, "huang_rhys_factor": 27.6, "classical_barrier_to_nonradiative_capture_eV": 0.15, "emission_peak_if_radiative_eV": 0.54, "emission_width_at_300_K_eV": 0.38}}, "ground_state": {"method": "r²SCAN", "program": "our DFT code", "energy_above_hull_meV_per_atom": 0, "magnetic_order": "none"}, "notes_on_the_results": {"notes": ["Aligned by the mean electrostatic potential, HSE06's valence-band top lies 0.56 eV below r²SCAN's, and its conduction-band bottom 0.15 eV above r²SCAN's, whose gap is 1.06 eV with the supercell's settings. Unless it is said below, a deep level stays put while those edges move, so its depth changes by that edge's shift.", "The level (0/−1) isn't settled, since if the localised hole comes out too deep, it comes out too near the valence band. At the level (−1/−2) the hole is localised on a single Cu (one with 3 S neighbours). Its energy is taken from the orbital that it empties, in the distorted cell with that orbital filled, since r²SCAN would spread it out, and moves with the valence-band top from r²SCAN to HSE06.", "At a charge of −2, it has 3 S at 2.24 to 2.32 Å and 2 Cu at 2.50 to 3.01 Å, where Sc had 6 S at 2.59 to 2.64 Å and 4 Cu at 3.16 Å (of which 2 Cu are now 3.65 to 4.08 Å away and 3 S are now 3.14 to 3.69 Å away), and lies 1.1 Å off the site. At a charge of 0, with two unpaired electrons, it has 6 S at 2.46 to 2.94 Å and 4 Cu at 3.06 to 3.29 Å, where Sc had 6 S at 2.59 to 2.64 Å and 4 Cu at 3.16 Å. At a charge of −1 the defect has the localised hole. 62% of its orbital is on one Cu. The Cu's 3 bonds to S, of 2.24 to 2.32 Å, lengthen by between 0.15 and 0.23 Å. The Cu moves 0.66 Å relative to those neighbours.", "At a charge of −1 the defect can capture an electron from the conduction-band bottom, which frees 1.02 eV. The atoms then move, by 6.2 amu^½ Å in mass-weighted distance, and give 0.47 eV to phonons, so the emission peaks at 0.54 eV. Of that relaxation, 0.15 eV is the correction for the cell's size, mostly for the ions' polarisation beyond it. The motion and its forces are only those within the cell. By the forces that set off that motion, the phonons' mean energy is 17 meV, and so the Huang–Rhys factor is 28. That makes the band 0.21 eV wide at half its height in the cold, and 0.38 eV at 300 K. The two states' parabolas cross 0.15 eV up, which is the classical barrier to capture without light. Any error in HSE06's gap passes into these energies. Stiff modes rule the phonons' mean energy, so the Huang–Rhys factor is a lower bound. This isn't the light of a transition within Cu's own d or f shells, which wasn't calculated. In our tests in GaN, this method's emission peaks were 0.15 to 0.9 eV too low.", "Where Cu has a partly filled d or f shell, its levels are less sure, since r²SCAN misplaces such a shell. No run was made at a positive charge, since the search stops where PBEsol shows no level of the defect's own for more holes, so such a state isn't ruled out.", "This method gives each carrier all of its band edge's move from r²SCAN to HSE06, or none of it, though a carrier may really take a part. Carriers that several atoms near the defect share are given none, which may leave the calculated state too low at a charge of 0. So the energy at a charge of 0 turns on that, and isn't settled. That leaves the list of stable charges and the level (0/−1) unsettled.", "These numbers aren't settled, and are only for information. The charges that came out stable are 0, −1 and −2. With the Fermi level at the valence-band top, the formation energy came out at 1.25 eV at a charge of 0. Counted from the valence-band top, the runs put the level (0/−1) at 0.49 eV.", "With the Fermi level less than 0.52 eV below the conduction-band bottom its energy is below zero, so it would form until it had pushed the Fermi level back."]}, "run_times": {"this_property": ["Our DFT code, r²SCAN single point (12 atoms, 48 k-points): 8 s on 4 vCPUs (AMD EPYC).", "Our DFT code, HSE06 single point with band energies (12 atoms, 81 k-points, bands at 1 k-point): 2.0 min on 16 vCPUs (AMD EPYC).", "Our DFT code, r²SCAN single point with band energies (12 atoms, 96 k-points, bands at 4 k-points): 14 s on 4 vCPUs (AMD EPYC).", "Our DFT code, r²SCAN DFPT Γ-point phonons, permittivity and Born charges with their ground state (12 atoms, 96 k-points, further k-points of its own for the field's response): 51 s on 16 vCPUs (AMD EPYC).", "pydefect, finite-size charge corrections, 27 runs: 2 to 7 s each on 4 vCPUs, summing to 83 s.", "Its runs, timed or not, include those on the perfect crystal, and any on an element, but not those behind its hull of competing phases."]}}